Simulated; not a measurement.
{"film": "amorphous SiO₂ of low density", "guest": "Ga", "method": "Plane-wave PAW DFT in our DFT code, at Γ, in fixed periodic cells with one added atom of the guest. Many starts were proposed by a learned potential, and r²SCAN found every structure here, with a cutoff of 330 eV, coarse grids and a held total spin. Energies are single points at those structures, with a free spin and the program's search for lower electronic states, in r²SCAN, r²SCAN+rVV10 and PBEsol at 570 eV, and in HSE06 and DD-PBE0 at 510 eV. (The cutoffs are smooth, and the program's warnings quote their upper ends, 10% higher.) Another method may prefer another site, spin or path than r²SCAN's. DD-PBE0 is PBE0 with 1/ε∞ of exact exchange, here 0.51. A full shell with a wide gap was tested for a magnetic state only in r²SCAN. There is no spin–orbit coupling, and no thermal or zero-point term. A cell's highest filled and lowest empty Kohn–Sham levels are given where they lie at the guest, shifted for its images, which can put them outside the gap.", "cells": "The film is modelled by 5 periodic cells, with no surface, which were chosen from 12 for a low energy and a wide gap. Each was built from chosen groups, with no dangling bond, by Wooten, Winer and Weaire's bond switching on our own rough springs, at a chosen 1.8 g/cm³, so its chemistry is assumed, and a deposited film has more defects. The learned potential PET-MAD-S 1.6 then relaxed each, with or without a brief anneal, and kept whichever of 60 or more local disturbances lowered it, and r²SCAN+rVV10 relaxed it to zero stress. This record uses 2 of them.", "check_against_measurements": "We found no measured energy of solution or charge level to check these against. Ten ions' bonds in silica, two silicate glasses and As₂Se₃ were a mean of 3.7% from those in X-ray absorption, and mostly too long, which missed our mark of 3%. The measured ions have compensating charges nearby, which these lack, and six are in a glass of another composition.", "known_errors": "Cells scatter by a median 0.14 eV, and in 10 trials another seed's first search moved the stablest energy by a mean of 0.15 eV (each about 6% of a typical one), and at worst by 0.65 eV. In cells four times as large, 9 energies at charge +1 moved by a mean of 0.02 eV (about 1%), 16 at +2 by 0.10 eV (2%), and 10 at higher charges by 0.25 eV (5%), and at worst by 0.53 eV. About a tenth of charged sites have a potential that is centred away from the guest, and can be further off. VASP's r²SCAN, at the same structures, differed from 21 energies of solution by a mean of 0.04 eV (1.5%). A search twice as hard found a site over 0.1 eV lower for 16 of 81 charges, and ended that much higher for 3. Real films have rarer and deeper sites, and other defects, than a few small cells do, and their density may differ.", "film_alone": {"atoms_in_a_cell": {"Si": 36, "O": 72}, "density_g_per_cm3": 1.97, "r²SCAN_permittivity_at_Γ_as_a_median_of_three_cells": {"static": 3.31, "optical": 1.98}, "gap_at_Γ_eV": {"r²SCAN": 6.48, "r²SCAN+rVV10": 6.36, "PBEsol": 5.73, "HSE06": 7.53, "DD-PBE0": 10.99}}, "definitions": "An energy of solution is that of moving one atom from its own crystal (orthorhombic (α) Ga, relaxed in each semilocal method on a dense mesh), or from the vacuum, to the lowest site found in a cell. Any electrons go to or from the middle of that method's gap. A real contact sets another Fermi level, and each eV higher adds the charge × 1 eV, so a negative energy needn't mean that the metal dissolves. A charge is the whole cell's, and needn't be the guest's oxidation state. Its images are corrected by Kumagai and Oba's scheme. Charges from 0 to +2 were tried. A learned potential relaxed over 100 starts in a cell, in its voids and its bonds, and at each charge r²SCAN relaxed the lowest few and some others. The guest replaces no atom, so a slow reaction with the film could end lower. A charge has values only if r²SCAN leaves no loose electron, hole or spin in the film in at least half of the cells, though the film's own bonds may take up or give a pair of electrons. A level under 0 or over the gap lies in a band. Two of the film's atoms count as bonded up to 0.33 Å over their covalent radii's sum, unless both are Si, Ge, B or P and they share two or more N, O or C neighbours. A bond is listed as broken or made only if their distance also changes by over 0.5 Å, and a metal's contacts with metals, Si or Ge aren't listed.", "stablest_charge_at_mid-gap": {"r²SCAN": "+1", "r²SCAN+rVV10": "+1", "PBEsol": "+1", "HSE06": "+1", "DD-PBE0": "+1"}, "its_mean_energy_of_solution_eV": {"from_its_crystal": {"r²SCAN": 1.12, "r²SCAN+rVV10": 1.05, "PBEsol": 1.08}, "from_the_free_atom": {"r²SCAN": -1.71, "r²SCAN+rVV10": -1.98, "PBEsol": -1.98, "HSE06": -1.98, "DD-PBE0": -2.34}}, "references'_moments_μB": {"the_free_atom": 1.0}, "mean_charge_levels_over_the_valence_edge_eV": {"r²SCAN": {"+2/+1": -0.29, "+1/0": 4.65}, "r²SCAN+rVV10": {"+2/+1": -0.22, "+1/0": 4.61}, "PBEsol": {"+2/+1": -0.58, "+1/0": 4.54}, "HSE06": {"+2/+1": 0.28, "+1/0": 5.64}, "DD-PBE0": {"+2/+1": 2.51, "+1/0": 7.75}}, "methods_agree_on": {"the_stablest_charge": true, "the_sign_from_its_crystal": true, "the_sign_from_the_free_atom": true}, "by_charge": {"0": {"mean_from_its_crystal_eV": {"r²SCAN": 2.54, "r²SCAN+rVV10": 2.48, "PBEsol": 2.76}, "mean_from_the_free_atom_eV": {"r²SCAN": -0.3, "r²SCAN+rVV10": -0.55, "PBEsol": -0.3, "HSE06": -0.11, "DD-PBE0": -0.09}, "r²SCAN_lowest_sites": {"cell 1": {"from_its_crystal_eV": 2.54, "film's_bonds_changed": "none", "neighbours_Å": "none (the nearest is O at 3.05)", "guest's_Bader_charge_e": 0.12, "cell's_moment_μB": 1.0, "guest's_Hirshfeld_moment_μB": 0.73, "highest_filled_level": {"over_the_film's_valence_edge_eV": 5.29, "share_on_the_guest": 0.73}, "lowest_empty_level": {"over_the_film's_valence_edge_eV": 6.12, "share_on_the_guest": 0.66}, "atoms_within_3.6_Å_of_the_guest_xyz": "O 3.03 -0.10 -0.25; O -2.02 -1.13 2.36; O 1.55 -2.87 1.38; O 2.71 1.80 1.51"}, "cell 2": {"from_its_crystal_eV": 2.54, "film's_bonds_changed": "none", "neighbours_Å": "none (the nearest is O at 2.73)", "guest's_Bader_charge_e": 0.13, "cell's_moment_μB": 1.0, "guest's_Hirshfeld_moment_μB": 0.72, "highest_filled_level": {"over_the_film's_valence_edge_eV": 5.09, "share_on_the_guest": 0.72}, "lowest_empty_level": {"over_the_film's_valence_edge_eV": 5.97, "share_on_the_guest": 0.73}, "atoms_within_3.6_Å_of_the_guest_xyz": "O 1.62 -1.66 -1.44; Si 1.65 -3.11 -0.69"}}}, "+1": {"mean_from_its_crystal_eV": {"r²SCAN": 1.12, "r²SCAN+rVV10": 1.05, "PBEsol": 1.08}, "mean_from_the_free_atom_eV": {"r²SCAN": -1.71, "r²SCAN+rVV10": -1.98, "PBEsol": -1.98, "HSE06": -1.98, "DD-PBE0": -2.34}, "r²SCAN_lowest_sites": {"cell 1": {"from_its_crystal_eV": 1.08, "charge_correction_in_that_eV": 0.49, "film's_bonds_changed": "none", "neighbours_Å": "O 2.46", "guest's_Bader_charge_e": 0.88, "cell's_moment_μB": 0, "lowest_empty_level": {"over_the_film's_valence_edge_eV": 4.47, "share_on_the_guest": 0.74}, "atoms_within_3.6_Å_of_the_guest_xyz": "O 1.04 -1.37 -1.76; O 1.46 -1.94 0.65; O 1.20 1.03 -2.22; O -2.16 -1.40 1.49; Si 1.84 -2.46 -0.85; O -2.25 -2.33 -0.86; Si 1.66 -0.37 -2.89"}, "cell 2": {"from_its_crystal_eV": 1.17, "charge_correction_in_that_eV": 0.47, "film's_bonds_changed": "none", "neighbours_Å": "O 2.42", "guest's_Bader_charge_e": 0.89, "cell's_moment_μB": 0, "lowest_empty_level": {"over_the_film's_valence_edge_eV": 4.28, "share_on_the_guest": 0.73}, "atoms_within_3.6_Å_of_the_guest_xyz": "O -0.88 2.22 -0.42; O -2.21 0.74 1.09; O 2.66 1.05 -0.23; Si -2.31 2.22 0.37; O 2.24 0.66 2.25; O 1.34 2.82 -1.60; O -0.80 -2.85 -1.89; Si 3.38 0.46 1.10"}}}, "+2": {"mean_from_its_crystal_eV": {"r²SCAN": 4.66, "r²SCAN+rVV10": 4.45, "PBEsol": 4.52}, "mean_from_the_free_atom_eV": {"r²SCAN": 1.82, "r²SCAN+rVV10": 1.42, "PBEsol": 1.46, "HSE06": 1.5, "DD-PBE0": 0.65}, "r²SCAN_lowest_sites": {"cell 1": {"from_its_crystal_eV": 4.67, "charge_correction_in_that_eV": 1.76, "film's_bonds_changed": "none", "neighbours_Å": "O 2.03, O 2.05, O 2.13", "guest's_Bader_charge_e": 1.42, "cell's_moment_μB": 1.0, "guest's_Hirshfeld_moment_μB": 0.58, "highest_filled_level": {"over_the_film's_valence_edge_eV": -1.16, "share_on_the_guest": 0.51}, "lowest_empty_level": {"over_the_film's_valence_edge_eV": 0.42, "share_on_the_guest": 0.55}, "atoms_within_3.6_Å_of_the_guest_xyz": "O 1.59 -1.26 0.04; O -1.05 -1.51 -0.92; O 0.88 0.59 1.85; O -1.58 0.27 1.91; O 0.90 1.58 -2.27; O 0.66 -0.90 -2.73; Si -0.44 1.13 2.73; Si -1.52 -2.70 0.18; Si 3.06 -0.50 -0.40; O -0.12 -2.98 0.98; O 2.99 0.92 0.37; Si -0.39 -2.03 -2.41; Si 1.48 -2.80 0.79; Si 2.39 1.36 1.80; Si 1.71 0.31 -2.86; O -2.59 -2.00 1.13; O -1.73 1.56 -2.63; O 2.98 -0.13 -1.95"}, "cell 2": {"from_its_crystal_eV": 4.64, "charge_correction_in_that_eV": 1.75, "film's_bonds_changed": "none", "neighbours_Å": "O 2.03, O 2.04, O 2.28, O 2.31", "guest's_Bader_charge_e": 1.44, "cell's_moment_μB": 1.0, "guest's_Hirshfeld_moment_μB": 0.59, "highest_filled_level": {"over_the_film's_valence_edge_eV": -1.28, "share_on_the_guest": 0.53}, "lowest_empty_level": {"over_the_film's_valence_edge_eV": 0.32, "share_on_the_guest": 0.56}, "atoms_within_3.6_Å_of_the_guest_xyz": "O 0.43 1.98 0.08; O 1.18 -1.13 -1.23; O -1.83 -0.36 -1.32; O 2.12 -0.21 0.89; O -2.07 1.75 0.88; Si 2.65 -1.14 -0.40; Si -0.87 2.82 0.85; Si -2.94 -1.28 -0.46; O -3.10 -0.61 0.96; Si 0.81 -1.85 -2.74; Si 1.88 2.87 -0.30; O -2.19 -2.69 -0.24; O -0.39 -0.98 -3.35; Si -1.85 -0.39 -3.02; O 2.63 1.98 -1.41; Si -3.01 0.75 1.80"}}}}, "run_times": ["the guest's starting places, by geometry alone, 2 runs: 20 s each on 4 vCPUs (Intel Xeon).", "relaxations with a learned potential, and not DFT, 12 runs (109 atoms): 5 to 33 s each on one shared H100.", "relaxations at each charge, in r²SCAN at the searches' cutoff, in our DFT code, 2 runs (109 atoms): 1,627 to 2,776 s each on 8 vCPUs (AMD EPYC, Intel Xeon).", "single points in r²SCAN, then r²SCAN+rVV10, then PBEsol, with the search for lower states, in our DFT code, 8 runs (108 to 109 atoms): 68 to 734 s each on 8 vCPUs (AMD EPYC, Intel Xeon).", "single points in HSE06, then DD-PBE0, with the search for lower states, in our DFT code, 2 runs (108 atoms): 13 to 14 s each on one H200.", "single points in HSE06, then DD-PBE0, with the search for lower states, in our DFT code, 4 runs (109 atoms): 15 to 29 s each on one H100.", "relaxations of the film with the guest taken out, in r²SCAN at the searches' cutoff, in our DFT code, 2 runs (108 atoms): 101 to 258 s each on 4 vCPUs (AMD EPYC 9755, Intel Xeon).", "single points in HSE06, then DD-PBE0, with the search for lower states, in our DFT code, 2 runs (109 atoms): 851 to 1,040 s each on 16 vCPUs (Intel Xeon).", "the free atom in r²SCAN, in our DFT code (1 atoms): 166 s on 8 vCPUs (AMD EPYC).", "the free atom in r²SCAN+rVV10, in our DFT code (1 atoms): 173 s on 8 vCPUs (AMD EPYC).", "the free atom in PBEsol, in our DFT code (1 atoms): 154 s on 8 vCPUs (AMD EPYC).", "the free atom in HSE06, in our DFT code (1 atoms): 164 s on 8 vCPUs (AMD EPYC).", "the free atom in DD-PBE0, in our DFT code (1 atoms): 362 s on 8 vCPUs (AMD EPYC).", "the guest's own crystal, relaxed in r²SCAN, in our DFT code (4 atoms): 36 s on 8 vCPUs (AMD EPYC).", "the guest's own crystal, relaxed in r²SCAN+rVV10, in our DFT code (4 atoms): 31 s on 8 vCPUs (AMD EPYC).", "the guest's own crystal, relaxed in PBEsol, in our DFT code (4 atoms): 22 s on 8 vCPUs (AMD EPYC)."]}